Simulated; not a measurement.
{"series": "Mo(PF3)6* → Mo(PF3)5* + PF3* on Mo(110)", "what_changes": "the layer that covers the face", "about": "These values are gathered from the members' own records, and the series may have further members that aren't given here. A pair of members is compared in the methods that have both. The methods disagree on it if two put it in opposite orders, each by more than any stated margin, and it's otherwise too close to tell if one is within that margin. Signs are counted likewise. A percentage is null where the mean size is within the margin. Agreement between methods doesn't show that they're right.", "quantities": [{"quantity": "the top above the free molecule, in eV", "methods_and_checks": ["Plane-wave PAW DFT. rev-vdW-DF2 made the structures and vibrations, from starts that learned potentials proposed, and r²SCAN+rVV10, optB88-vdW and RPBE are single points on those structures. optB88-vdW is close kin to rev-vdW-DF2, so their agreement shows little. RPBE has no dispersion, so it binds large fragments too weakly, to the slab and to each other. A star marks what is adsorbed. Energies are electronic, with no zero-point energy unless they say so. PET-MAD ran with D3 dispersion. A covered cell keeps its whole layer, and no barrier to getting through that is counted. Against 15 barriers of small molecules on Ru, Rh, Ir and NiAl, derived from measurements (three are those of functionals that match molecular beams, one of them RPBE), the mean absolute error was 0.41 eV (46% of the mean size) in rev-vdW-DF2, 0.50 (55%) in r²SCAN+rVV10, 0.35 (39%) in optB88-vdW and 0.16 (18%) in RPBE. On average rev-vdW-DF2 put the 7 from the gas 0.56 eV (77%) too low, the 5 splittings on the surface 0.29 eV (31%) too low and the 3 recombinations 0.28 eV (22%) too high. In rev-vdW-DF2, 29 differences between them of over 0.2 eV (0.87 on average) were 58% off, and 86% had the right sign. So rev-vdW-DF2 missed our pass mark (0.2 eV and 25%, with differences under 50% off and 85% right in sign). RPBE met it. Trends between faces are barely tested. No measured case had a halogen, a precursor or a large ligand, or was on Mo or a silicide. That check is of clean faces. Among spectators only two values were checked, water's binding among O on Ru and CO's barrier to burning among O on Rh (with 0.44 of a layer, against the measured 0.5), and the mean absolute error was 0.18 eV (20% of the mean size) in rev-vdW-DF2, 0.33 (37%) in r²SCAN+rVV10, 0.18 (21%) in optB88-vdW and 0.27 (30%) in RPBE. These are too few for a pass."], "members": [{"member": "none", "note": "On the lowest proposed path DFT couldn't converge this step's saddle, so the barrier is only an estimate, which may be too high or too low.", "rev-vdW-DF2": 0.58, "r²SCAN+rVV10": 0.27, "optB88-vdW": 0.3, "RPBE": 2.55}, {"member": "PF3*, 3 in the cell, or 1.7 a nm²", "note": "On the lowest proposed path DFT couldn't converge this step's saddle, so the barrier is only an estimate, which may be too high or too low. Its own record lists doubts.", "rev-vdW-DF2": 0.7, "r²SCAN+rVV10": 0.32, "optB88-vdW": 0.32, "RPBE": 2.79}, {"member": "I*, 6 in the cell, or 3.4 a nm²", "note": "On the lowest proposed path DFT couldn't converge this step's saddle, so the barrier is only an estimate, which may be too high or too low. Its own record lists doubts.", "rev-vdW-DF2": 1.12, "r²SCAN+rVV10": 1.14, "optB88-vdW": 0.75, "RPBE": 2.05}, {"member": "H*, 8 in the cell, or 4.6 a nm²", "note": "On the lowest proposed path DFT couldn't converge this step's saddle, so the barrier is only an estimate, which may be too high or too low. Its own record lists doubts.", "rev-vdW-DF2": -0.41, "r²SCAN+rVV10": -0.81, "optB88-vdW": -0.68, "RPBE": 1.2}, {"member": "N*, 8 in the cell, or 4.6 a nm²", "note": "On the lowest proposed path DFT couldn't converge this step's saddle, so the barrier is only an estimate, which may be too high or too low. Its own record lists doubts. ", "rev-vdW-DF2": 1.56, "r²SCAN+rVV10": 1.22, "optB88-vdW": 1.19, "RPBE": 3.2}, {"member": "NH*, 12 in the cell, or 6.8 a nm²", "note": "On the lowest proposed path DFT couldn't converge this step's saddle, so the barrier is only an estimate, which may be too high or too low.", "rev-vdW-DF2": 0.54, "r²SCAN+rVV10": 0.41, "optB88-vdW": 0.2, "RPBE": 2.09}, {"member": "O*, 12 in the cell, or 6.8 a nm²", "note": "Its own record lists doubts.", "rev-vdW-DF2": 0.85, "r²SCAN+rVV10": 0.66, "optB88-vdW": 0.46, "RPBE": 1.92}, {"member": "CO*, 14 in the cell, or 8.0 a nm²", "rev-vdW-DF2": 0.93, "r²SCAN+rVV10": 0.93, "optB88-vdW": 0.42, "RPBE": 1.92}], "agreement": {"margin": 0.05, "all methods but RPBE": {"on_each_member's_sign": {"agree": 8, "disagree": 0}, "on_each_pair's_order": {"agree": 24, "disagree": 2, "too_close_to_tell": 2}}, "all methods": {"on_each_member's_sign": {"agree": 7, "disagree": 1}, "on_each_pair's_order": {"agree": 15, "disagree": 10, "too_close_to_tell": 3}}, "r²SCAN+rVV10 against rev-vdW-DF2": {"on_each_member's_sign": {"agree": 8, "disagree": 0}, "on_each_pair's_order": {"agree": 25, "disagree": 1, "too_close_to_tell": 2}, "mean_difference": -0.216, "mean_absolute_difference_as_percent_of_the_mean_size": 26.5, "mean_absolute_difference_in_changes_between_members_as_percent_of_their_mean_size": 31.2}, "optB88-vdW against rev-vdW-DF2": {"on_each_member's_sign": {"agree": 8, "disagree": 0}, "on_each_pair's_order": {"agree": 25, "disagree": 0, "too_close_to_tell": 3}, "mean_difference": -0.364, "mean_absolute_difference_as_percent_of_the_mean_size": 43.5, "mean_absolute_difference_in_changes_between_members_as_percent_of_their_mean_size": 13.1}, "RPBE against rev-vdW-DF2": {"on_each_member's_sign": {"agree": 7, "disagree": 1}, "on_each_pair's_order": {"agree": 17, "disagree": 8, "too_close_to_tell": 3}, "mean_difference": 1.48, "mean_absolute_difference_as_percent_of_the_mean_size": 177.1, "mean_absolute_difference_in_changes_between_members_as_percent_of_their_mean_size": 82.7}}}]}